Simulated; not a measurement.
{"formula": "BiIn2Se4", "space_group": "P4/nnc", "property": "point defect", "of": {"defect": "I on Se's site"}, "method": {"name": "r²SCAN+rVV10 supercell at one k-point, searched from several starting structures in PBEsol, corrected for its size, and set against HSE06's band edges", "program": "VASP 6.6.1, with our DFT code for the band edges and the permittivity, and pydefect 0.10.1 for the correction"}, "notes": ["Charges from +1 to −1 were calculated, in a supercell of 56 atoms whose images lie 11.1 Å apart. There, at one mean-value k-point, away from Γ, VASP relaxed twelve defect structures with PBEsol, and then, with r²SCAN+rVV10, the best at each charge that the defect held. A relaxation stops, often at its first step in the second functional, once it is predicted to gain under 4 meV more in the first or 8 meV in the second, and that gain is counted. One that runs out of steps may have up to 50 meV left. The size correction (after Kumagai and Oba) uses a static permittivity of 10.6 to 19.8 by axis.", "Only the nearest neighbours are listed, so longer bonds may be left out.", "The remaining notes are on the crystal's structure and ground state.", "Without spin–orbit coupling, the gap in r²SCAN+rVV10 of a compound of Pb, Bi or Po can be far wider than the real one, as it is in PbTe and Bi₂Te₃.", "With spin–orbit coupling a gap in r²SCAN+rVV10 is usually too narrow, so it needn't be nearer the real one than the gap without."], "caution": "Some of these results are doubtful; see the notes after them.", "values": {"host_band_gap_eV": 2.29, "stable_charges": [1, -1], "further_charges_may_be_stable": true, "transition_levels": [{"charges": "+1/-1", "above_valence_band_eV": 1.84, "below_conduction_band_eV": 0.46}], "formation_energy_with_fermi_level_at_valence_band_top_eV": {"+1": -0.21, "-1": 3.46}, "formation_energy_with_fermi_level_in_mid_gap_eV": 0.93, "growth_for_these_energies": {"favours_the_defect": "most", "chemical_potentials_from_elements_at_0_K_eV": {"I": -1.06, "Se": -0.74}, "in_equilibrium_with": ["I₂ gas at 1000 K and 1 bar", "solid BiInSe (structure by analogy)", "solid In₂Se₃ (structure by analogy)"]}}, "structure": {"origin_choice": 2, "cell": {"a": 7.837, "c": 13.611}, "sites": [["Bi", "4e", 0.25, 0.25, 0.1322], ["In", "4c", 0.25, 0.75, 0.75], ["In", "4d", 0.25, 0.75, 0], ["Se", "16k", 0.064, 0.5789, 0.1257]], "relaxed_in": "r²SCAN+rVV10", "starting_structure": "a guess, made by putting other elements into another crystal's structure, and relaxing or resizing it with learned potentials"}, "ground_state": {"method": "r²SCAN+rVV10", "program": "our DFT code", "energy_above_hull_meV_per_atom": 0, "magnetic_order": "none"}, "notes_on_the_results": {"notes": ["Aligned by the mean electrostatic potential, HSE06's valence-band top lies 0.19 eV below r²SCAN+rVV10's, and its conduction-band bottom 0.16 eV above r²SCAN+rVV10's, whose gap is 1.94 eV with the supercell's settings. These values leave out spin–orbit coupling, which narrows the ground state's gap by 0.46 eV. Unless it is said below, a deep level stays put while those edges move, so its depth changes by that edge's shift.", "The level (+1/−1) takes more than one electron at once, but there the charge 0 lies 0.04 eV higher with its electron self-trapped (and its self-interaction taken out), so near that a negative U isn't shown.", "At a charge of +1, it has 2 In at 2.92 Å and 1 Bi at 3.34 Å, where Se had 2 In at 2.61 Å and 1 Bi at 2.96 Å. At a charge of −1, it has 2 In at 2.84 to 3.24 Å and 1 Se at 3.41 Å, where Se had 2 In at 2.61 Å and 1 Bi at 2.96 Å (of which 1 Bi is now 3.47 Å away), and lies 1.0 Å off the site, and one In atom has moved 0.8 Å off its site.", "The following capture's numbers are only for information, and aren't settled, since one of its two states is never stable. At a charge of 0 the defect can capture a hole from the valence-band top, which frees 1.87 eV. The atoms then move, by 5.0 amu^½ Å in mass-weighted distance, and give 0.60 eV to phonons, so the emission peaks at 1.27 eV. Of that relaxation, 0.12 eV is the correction for the cell's size, mostly for the ions' polarisation beyond it. The motion and its forces are only those within the cell. By the forces that set off that motion, the phonons' mean energy is 16 meV, and so the Huang–Rhys factor is 37. That makes the band 0.23 eV wide at half its height in the cold, and 0.42 eV at 300 K. The two states' parabolas cross 0.68 eV up, which is the classical barrier to capture without light. Any error in HSE06's gap passes into these energies. This capture is at the level (+1/0), 1.87 eV above the valence-band top and 0.42 eV below the conduction-band bottom. That isn't among the levels above, since the state at a charge of 0 misses being stable by 0.04 eV where it comes nearest. In that state the electron traps itself. 34% of its orbital is on one In, with 39% in all on three Se and 8% on one I nearby. The In's 3 bonds to Se, of 2.58 Å, lengthen by between 0.15 and 0.18 Å, and its bond to I, of 2.93 Å, lengthens by 0.19 Å.", "With the Fermi level at the valence-band top, the formation energy is 1.66 eV at a charge of 0. By these runs that charge is never stable.", "I₂ is taken as no richer than at 1000 K and 1 bar, and all else is at 0 K. With the Fermi level less than 0.21 eV above the valence-band top its energy is below zero, so it would form until it had pushed the Fermi level back.", "The remaining notes are on the crystal's structure and ground state.", "The ground state's band edges weren't searched for again with spin–orbit coupling, so its gap with that may be too wide."], "on_the_method": {"known_error": "Twenty donors' levels were 0.15 eV from measured ones on average, but the seven deeper than 0.1 eV were 0.4 off and the worst 1.4; formation energies were 0.5 eV off for Schottky and Frenkel pairs, nearly all in halides, and a like calculation of neutral oxygen vacancies was 0.8 eV off."}}, "run_times": {"this_property": ["Our DFT code, r²SCAN single point (28 atoms, 18 k-points): 26 s on 4 vCPUs (AMD EPYC).", "Our DFT code, r²SCAN single point (28 atoms, 75 k-points): 13 s on 16 vCPUs (AMD EPYC).", "Our DFT code, r²SCAN single point with band energies, 3 runs (28 atoms, 18 k-points): from 14 s (bands at 16 k-points) to 36 s (bands at 17 k-points) on 16 vCPUs (AMD EPYC), summing to 68 s.", "Our DFT code, HSE06 single point with band energies (28 atoms, 18 k-points, bands at 2 k-points): 4.2 min on 32 vCPUs (AMD EPYC).", "Our DFT code, r²SCAN single point with band energies (28 atoms, 32 k-points, bands at 4 k-points): 14 s on 16 vCPUs (AMD EPYC).", "Our DFT code, r²SCAN DFPT Γ-point phonons, permittivity and Born charges with their ground state (28 atoms, 16 k-points, further k-points of its own for the field's response): 2.0 min on 16 vCPUs (AMD EPYC).", "pydefect, finite-size charge corrections, 29 runs: 2 to 4 s each on 4 vCPUs, summing to 85 s.", "Its runs, timed or not, include those on the perfect crystal, and any on an element, but not those behind its hull of competing phases."]}}